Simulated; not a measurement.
{"formula": "CaInAlS4", "space_group": "Cmcm", "property": "effective masses", "method": {"name": "r²SCAN without spin–orbit coupling or phonons, as the bare bands' conductivity masses, averaged over each edge's carriers at 300 K", "program": "The DFT code and BoltzTraP2 26.3.1", "known_error": "In our tests against HSE06 with spin–orbit coupling, r²SCAN's mean masses were 8% off for the electrons of 12 semiconductors and 13% off for the holes of nine, which were mostly too light."}, "notes": ["A carrier's mass is the harmonic mean over directions.", "The distance to the next band is the least at one k-point, among the states within 0.1 eV of the edge.", "The remaining notes are on the crystal's structure and ground state.", "The gap in r²SCAN is typically 20 to 30% too narrow, by our tests."], "values": {"electron_mass_mₑ": 0.32, "electron_masses_by_direction_mₑ": {"along c": 0.19, "along b": 0.45, "along a": 0.52}, "electron_density_of_states_mass_mₑ": 0.34, "effective_density_of_conduction_states_at_300_K_per_cm3": 5e+18, "conduction_bottom_at": "Γ", "distance_to_the_next_conduction_band_eV": 0.58, "hole_mass_mₑ": 1.4, "hole_masses_by_direction_mₑ": {"along a": 0.56, "along c": 3.0, "along b": 42}, "hole_density_of_states_mass_mₑ": 3.4, "effective_density_of_valence_states_at_300_K_per_cm3": 1.6e+20, "valence_top_at": "Γ", "distance_to_the_next_valence_band_eV": 0.07}, "structure": {"cell": {"a": 7.555, "b": 11.586, "c": 7.733}, "sites": [["Ca", "4a", 0, 0, 0], ["In", "4c", 0, 0.3543, 0.25], ["Al", "4c", 0, 0.6413, 0.25], ["S", "8f", 0, 0.242, 0.5186], ["S", "8g", 0.2287, 0.5123, 0.25]], "relaxed_in": "r²SCAN", "starting_structure": "a calculated one from the Alexandria database"}, "ground_state": {"method": "r²SCAN", "program": "dft", "energy_above_hull_meV_per_atom": 35, "magnetic_order": "none"}, "run_times": {"this_property": ["r²SCAN single point with band energies (14 atoms, 36 k-points, bands at 39 k-points): 14 s on 4 vCPUs (AMD EPYC).", "r²SCAN single point with band energies, 5 runs (14 atoms, 36 k-points): from 10 s (bands at 161 k-points) to 17 s (bands at 251 k-points) on 16 vCPUs (AMD EPYC), summing to 71 s.", "BoltzTraP2, band interpolation and Boltzmann transport (14 atoms, 3 bands, 556 irreducible k-points): 18 s on 4 vCPUs (AMD EPYC).", "Together these used 21 vCPU-minutes."]}}